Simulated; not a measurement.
{"formula": "Ba2PdAl4Si3", "space_group": "P-4m2", "property": "plasma frequency and Fermi velocity", "method": {"name": "r²SCAN", "program": "The DFT code and BoltzTraP2 26.3.1", "known_error": "In our tests on 28 metals, its plasma frequencies missed the measured ones by 13% in the median and were mostly too high, most of all in the magnets Fe and FeSn, at 1.7 and 2.6 times the measured."}, "notes": ["BoltzTraP2 interpolated the bands from 1560 irreducible k-points. The sums over the Fermi surface are at 300 K, without spin–orbit coupling. The plasma frequency is Drude's, unscreened. All electrons are taken to have one mean free path λ, which isn't calculated. Correlations that make electrons heavier are left out."], "values": {"plasma_frequency_eV": 3.24, "rms_fermi_velocity_1e5_m_per_s": 5.74, "resistivity_times_mean_free_path_1e-16_ohm_m2": 29.4, "lowest_plasma_frequency_eV": 1.39, "highest_plasma_frequency_eV": 3.84, "resistivity_times_mean_free_path_along_best_axis_1e-16_ohm_m2": 21.4, "resistivity_times_mean_free_path_along_worst_axis_1e-16_ohm_m2": 116}, "structure": {"cell": {"a": 4.481, "c": 10.694}, "sites": [["Ba", "2g", 0, 0.5, 0.2475], ["Pd", "1a", 0, 0, 0], ["Al", "1c", 0.5, 0.5, 0.5], ["Al", "1d", 0, 0, 0.5], ["Al", "2g", 0, 0.5, 0.8837], ["Si", "1b", 0.5, 0.5, 0], ["Si", "2g", 0, 0.5, 0.6245]], "relaxed_in": "r²SCAN", "starting_structure": "a calculated one from the Alexandria database"}, "ground_state": {"method": "r²SCAN", "program": "dft", "energy_above_hull_meV_per_atom": 117, "magnetic_order": "none"}, "notes_on_the_results": {"notes": ["The plasma frequency is 3.84 eV in the ab plane and 1.39 along c, with a root mean square of 3.24. On their own k-mesh, these sums have 0.26 states per eV and atom at the Fermi level.", "The resistivity times λ is 21.4 × 10⁻¹⁶ Ω m² in the ab plane and 116 along c, with a harmonic mean of 29.4."]}, "run_times": {"this_property": ["r²SCAN single point with band energies (10 atoms, 216 k-points, bands at 50 k-points): 18 s on 4 vCPUs (AMD EPYC).", "r²SCAN single point with band energies, 8 runs (10 atoms, 216 k-points): from 10 s (bands at 105 k-points) to 25 s (bands at 1,560 k-points) on 16 vCPUs, summing to 1.9 min.", "BoltzTraP2, band interpolation and Boltzmann transport, 5 runs (10 atoms, 5 bands): from 3 s (50 irreducible k-points) to 20 s (1,560 irreducible k-points) on 4 vCPUs (Intel Xeon), summing to 40 s.", "Together these used 35 vCPU-minutes."]}}